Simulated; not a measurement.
{"formula": "TlBe2PuF8", "space_group": "R-3", "property": "magnetic ground state among collinear orders", "method": {"name": "r²SCAN", "program": "dft", "known_error": "On compounds of Ce, Yb and the actinides in our tests, it told rightly whether a magnet has a net moment or is an antiferromagnet in 29 of 41, and gave moments to 30 of 43 that have no magnetic order."}, "notes": ["The moments are spins alone, and a site's is that within a sphere whose radius is about 0.4 of its atom's shortest bond.", "The values with spin–orbit coupling rest on a further run, with no atom moved and the spins started along c. All the others leave it out. A small change in an actinide's spin doesn't show that the coupling matters little.", "A partly filled 5f shell has several states in r²SCAN, and a calculation can end in one that is up to 0.1 eV per atom above the lowest, with another gap and another ranking of the magnetic orders.", "The moments on plutonium are the spins alone, without the orbital moment, which opposes the spin and is usually as large or larger. The real moments on plutonium, and their order, may be quite different, or they may vanish. With five 5f electrons plutonium's real moment is about 1 μB at most, and with six it is zero, so a larger spin here doesn't mean a larger real moment.", "r²SCAN puts the filled 5f levels of plutonium too high and the empty ones too low, so the real gap may be much wider than r²SCAN's, as it was by 1.5 to 2 eV in our tests of three dioxides.", "The ground state's two gaps alone don't show whether spin–orbit coupling has inverted the bands.", "With spin–orbit coupling a gap in r²SCAN is usually too narrow, unless the bands are inverted, so it needn't be nearer the real one than the gap without."], "caution": "Some of these results are doubtful; see the notes after them.", "values": {"magnetic_order": "ferromagnetic", "kind_of_order_is_decided_in_this_method": false, "net_moment_μB_per_formula_unit": 5.0, "magnetisation_T": 0.32, "site_moments_μB": {"Pu": 4.42}, "with_spin_orbit": {"sizes_of_spin_moments_μB": {"Pu": 4.29}, "net_spin_moment_μB_per_formula_unit": 4.88}, "without_it_on_the_same_k_points": {"sizes_of_spin_moments_μB": {"Pu": 4.42}, "net_spin_moment_μB_per_formula_unit": 5.0}, "list_of_orders": [{"order": "parallel spins", "energy_meV_per_magnetic_atom": 0}, {"order": "spins opposed in none of the Pu–Pu pairs at 4.97 Å and all at 8.88 Å", "energy_meV_per_magnetic_atom": 0.0}, {"order": "spins opposed in 2/3 of the Pu–Pu pairs at 4.97 Å and 1/3 at 8.88 Å", "energy_meV_per_magnetic_atom": 0.2}, {"order": "spins opposed in 2/3 of the Pu–Pu pairs at 4.97 Å and 2/3 at 8.88 Å", "energy_meV_per_magnetic_atom": 0.2}]}, "structure": {"cell": {"a": 4.973, "c": 25.203}, "sites": [["Tl", "3a", 0, 0, 0], ["Be", "6c", 0, 0, 0.2493], ["Pu", "3b", 0, 0, 0.5], ["F", "6c", 0, 0, 0.308], ["F", "18f", -0.0047, 0.2887, 0.2244]], "relaxed_in": "r²SCAN", "starting_structure": "a calculated one from the Alexandria database"}, "ground_state": {"method": "r²SCAN", "program": "dft", "energy_above_hull_meV_per_atom": 74}, "notes_on_the_results": {"notes": ["By their coarse meshes of k-points, the list's energies can be several meV off.", "The lowest orders that were compared lie within 1 meV per magnetic atom of each other, so in this method the crystal would order only below about 10 K, if at all, unless other pairs of spins couple more strongly.", "The magnetic order is undecided, since the lowest states are too close to rank with confidence. One of them has opposed spins and no net moment, and the values are for another.", "This is the lowest state found from four collinear starts. The list's distances and energies, per Pu, are from rougher runs with fewer k-points, on the structure relaxed from parallel spins. With the full k-points, and relaxed only where that promised a gain, the best other state lies within 0.1 meV per Pu of it."]}}